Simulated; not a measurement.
{"material": "LaGaO₃/BaTiO₃ on SrTiO₃(001)", "family": "junctions of perovskite oxides", "design": {"substrate": "SrTiO3", "face": "001", "first": "LaGaO3", "second": "BaTiO3"}, "junction": "LaGaO₃/BaTiO₃ on SrTiO₃(001)", "structure": "perovskite", "substrate": "SrTiO₃", "face": "(001)", "method": {"program": "dft", "version": "0.2.0 for most permittivities and relaxations of superlattices", "settings": "PAW at 520 eV. Each layer is relaxed in r²SCAN as a strained bulk crystal. Its band edges are those of a dielectric-dependent hybrid, which is PBE0 with its share of exact exchange set once to the inverse of the layer's electronic permittivity in r²SCAN. r²SCAN adds the shifts from a finer k-mesh and from spin–orbit coupling. The potentials at the atoms of an r²SCAN superlattice line up the two layers, whose middles are held while the interfaces relax, and the barriers are the mean of its two interfaces'."}, "check_against_measurements": {"summary": "The barrier for holes was compared with five measured junctions (Schafranek et al., 2011; Treske et al., 2015; Baniecki et al., 2017; Kim et al., 2019; Hoffmann et al., 2026), which are too few for a verdict. Two of the five are photoemission values that their authors think 0.3 and 0.4 eV too small, and two more junctions were left out since laboratories disagree. Its mean error was 0.58 eV in a value, more than the measured values' mean size of 0.34 eV, and 0.43 eV in a change between two junctions, which beats predicting no change (0.73 eV) only through one of the five. Two barriers calculated as 1.1 eV were measured as 0.16 and 0.30 eV, and one calculated as −0.54 eV as 0.15 eV. HSE06, which hadn't been chosen beforehand, did better on the same five, with 0.37 eV in a value and 0.16 eV in a change. The barrier for electrons did worse than predicting no change, with a mean error of 1.2 eV on six junctions, whose values were derived from valence offsets and gaps, or from tunnelling fits that their authors call underestimates (Kim et al., 2017 and 2019; Cho et al., 2021). Alloys and the gaps are unchecked.", "properties": {"barrier for holes": {"bar": "missed, with too few cases, an error in a change of 0.43 eV, against a bar of 0.35 and 0.73 for predicting no change, and an error in a value of 0.58 eV, against a bar of 0.17", "least_change_taken_as_resolved": "0.75 eV"}}, "failed": {"barrier for electrons": "an error in a change of 0.83 eV, against a bar of 0.13 and 0.27 for predicting no change"}}, "warnings": "An alloy is one small ordered cell, the interfaces are undoped, and the atoms don't vibrate. Whether a layer could be grown, or would relax its strain, separate or take another structure, is untested. Each bulk layer keeps a centre of inversion, so a ferroelectric is calculated unpolarised. The superlattice's free planes can polarise. In five junctions with a titanate, barring their moves in the plane changed the r²SCAN line-up by up to 0.05 eV. Relaxed in the DFT code's r²SCAN, eleven alloys' lattice constants lay from 0.1% below to 0.8% above the interpolated ones, so an alloy's strains can be out by that much. Two B cations in equal amounts are in rock-salt order, whose gap may be far from a random alloy's. The layers share an AO plane at one interface and a BO₂ plane at the other, and the barriers are the mean of the two. Those planes leave no charge even where the cations' valences differ, so any electron gas is left out.", "definitions": "The barrier for electrons is the second layer's conduction edge less the first's, and that for holes is the first's valence edge less the second's. Of the four methods, the last is the result, and the only one that the check against measurements speaks of. The substrate only sets the lattice in the plane. Strain is positive under tension, against a lattice that in an alloy is interpolated linearly between calculated ones.", "barriers_from_the_first_layer_into_the_second_eV": {"r²SCAN": {"electrons": -2.187, "holes": -0.015}, "HSE06": {"electrons": -2.118, "holes": -0.048}, "dielectric-dependent hybrid": {"electrons": -2.235, "holes": -0.327}, "that hybrid with spin–orbit coupling": {"electrons": -2.249, "holes": -0.325}}, "calculated_alignment": "straddling (type I)", "layers": [{"material": "LaGaO₃", "is_an_ordered_model_of_an_alloy": false, "strains_along_the_cell_vectors_in_the_plane_percent": [0.27, 0.27], "principal_strains_in_the_plane_percent": [0.27, 0.27], "strain_along_the_growth_percent": -0.28, "mean_bonds_A": {"Ga–O": 1.982}, "mean_B_O_B_angles_degrees": {"in the plane": 160.0, "across the plane": 157.4}, "electronic_permittivity_r2scan": 4.63, "share_of_exact_exchange": 0.216, "orbitals_of_the_edges_r2scan": {"valence": {"O 2p": 0.932, "La 5p": 0.015, "La 5d": 0.04, "La 4f": 0.008}, "conduction": {"O 2s": 0.251, "O 2p": 0.09, "Ga 4s": 0.512, "La 5s": 0.013, "La 6s": 0.073, "La 5d": 0.052, "La 4f": 0.009}}, "gap_eV": {"r²SCAN": 4.358, "HSE06": 5.389, "dielectric-dependent hybrid": 5.776, "that hybrid with spin–orbit coupling": 5.777}, "structure_before_relaxing_A": {"symbols": ["O", "O", "O", "O", "O", "O", "O", "O", "O", "O", "O", "O", "Ga", "Ga", "Ga", "Ga", "La", "La", "La", "La"], "cell": [[5.524, 0.0, 0.0], [0.0, 5.524, 0.0], [0.0, 0.0, 7.777301]], "positions": [[1.2429, 1.5191, -0.194455], [4.0049, 1.2429, 0.194455], [1.5191, 4.2811, -0.194455], [4.2811, 4.0049, 0.194455], [0.276168, 0.0, 1.944325], [2.485832, 2.762, 1.944325], [1.2429, 1.5191, 4.083106], [4.0049, 1.2429, 3.694196], [1.5191, 4.2811, 4.083106], [4.2811, 4.0049, 3.694196], [-0.276168, 0.0, 5.832976], [3.038168, 2.762, 5.832976], [0.0, 0.0, 0.0], [2.762, 2.762, 0.0], [0.0, 0.0, 3.888651], [2.762, 2.762, 3.888651], [2.762, 0.0, 1.944325], [0.0, 2.762, 1.944325], [2.762, 0.0, 5.832976], [0.0, 2.762, 5.832976]]}, "structure_after_relaxing_A": {"symbols": ["O", "O", "O", "O", "O", "O", "O", "O", "O", "O", "O", "O", "Ga", "Ga", "Ga", "Ga", "La", "La", "La", "La"], "cell": [[5.524, 0.0, 0.0], [0.0, 5.524, 0.0], [0.0, 0.0, 7.768151]], "positions": [[1.249102, 1.516124, 7.479342], [4.011102, 1.245876, 0.288809], [1.512898, 4.278124, 7.479342], [4.274898, 4.007876, 0.288809], [0.384251, 0.051706, 1.942038], [2.377749, 2.813706, 1.942038], [1.249102, 1.516124, 4.172884], [4.011102, 1.245876, 3.595267], [1.512898, 4.278124, 4.172884], [4.274898, 4.007876, 3.595267], [5.139749, -0.051706, 5.826113], [3.146251, 2.710294, 5.826113], [0.0, -0.0, 0.0], [2.762, 2.762, 0.0], [0.0, -0.0, 3.884075], [2.762, 2.762, 3.884075], [2.792411, -0.119571, 1.942038], [-0.030411, 2.642429, 1.942038], [2.731589, 0.119571, 5.826113], [0.030411, 2.881571, 5.826113]]}}, {"material": "BaTiO₃", "is_an_ordered_model_of_an_alloy": false, "strains_along_the_cell_vectors_in_the_plane_percent": [-2.21, -2.21], "principal_strains_in_the_plane_percent": [-2.21, -2.21], "strain_along_the_growth_percent": 1.7, "mean_bonds_A": {"Ti–O": 1.979}, "mean_B_O_B_angles_degrees": {"in the plane": 180.0, "across the plane": 180.0}, "electronic_permittivity_r2scan": 6.0, "share_of_exact_exchange": 0.167, "orbitals_of_the_edges_r2scan": {"valence": {"O 2p": 1.0}, "conduction": {"Ti 3d": 1.0}}, "gap_eV": {"r²SCAN": 2.156, "HSE06": 3.223, "dielectric-dependent hybrid": 3.214, "that hybrid with spin–orbit coupling": 3.203}, "structure_before_relaxing_A": {"symbols": ["O", "O", "O", "O", "O", "O", "O", "O", "O", "O", "O", "O", "Ti", "Ti", "Ti", "Ti", "Ba", "Ba", "Ba", "Ba"], "cell": [[5.524, 0.0, 0.0], [0.0, 5.524, 0.0], [0.0, 0.0, 8.095968]], "positions": [[1.2429, 1.5191, -0.202422], [4.0049, 1.2429, 0.202422], [1.5191, 4.2811, -0.202422], [4.2811, 4.0049, 0.202422], [0.276169, 0.0, 2.023992], [2.485831, 2.762, 2.023992], [1.2429, 1.5191, 4.250406], [4.0049, 1.2429, 3.845562], [1.5191, 4.2811, 4.250406], [4.2811, 4.0049, 3.845562], [-0.276169, 0.0, 6.071976], [3.038169, 2.762, 6.071976], [0.0, 0.0, 0.0], [2.762, 2.762, 0.0], [0.0, 0.0, 4.047984], [2.762, 2.762, 4.047984], [2.762, 0.0, 2.023992], [0.0, 2.762, 2.023992], [2.762, 0.0, 6.071976], [0.0, 2.762, 6.071976]]}, "structure_after_relaxing_A": {"symbols": ["O", "O", "O", "O", "O", "O", "O", "O", "O", "O", "O", "O", "Ti", "Ti", "Ti", "Ti", "Ba", "Ba", "Ba", "Ba"], "cell": [[5.524, 0.0, 0.0], [0.0, 5.524, 0.0], [0.0, 0.0, 8.123792]], "positions": [[1.380992, 1.381013, 8.123798], [4.142992, 1.380987, -5e-06], [1.381008, 4.143013, 8.123798], [4.143008, 4.142987, -5e-06], [5e-06, 1.4e-05, 2.030948], [2.761995, 2.762014, 2.030948], [1.380992, 1.381013, 4.061891], [4.142992, 1.380987, 4.061901], [1.381008, 4.143013, 4.061891], [4.143008, 4.142987, 4.061901], [5.523995, -1.4e-05, 6.092844], [2.762005, 2.761986, 6.092844], [0.0, 0.0, 0.0], [2.762, 2.762, 0.0], [0.0, 0.0, 4.061896], [2.762, 2.762, 4.061896], [2.76201, 2.3e-05, 2.030948], [-1e-05, 2.762023, 2.030948], [2.76199, -2.3e-05, 6.092844], [1e-05, 2.761977, 6.092844]]}}], "superlattice": {"thicknesses_A": {"BaTiO₃": 22.3, "LaGaO₃": 25.2}, "atoms_held": [1, 3, 6, 8, 11, 14, 17, 20, 23, 26, 29, 31, 34, 36, 39, 42, 45, 48, 51, 53, 56, 59, 63, 66, 70, 73, 76, 79, 82, 85, 89, 92, 95, 98, 102, 105, 108, 111, 115, 118], "structure_before_relaxing_A": {"symbols": ["O", "O", "O", "O", "O", "O", "O", "O", "O", "O", "O", "O", "O", "O", "O", "O", "O", "O", "O", "O", "O", "O", "O", "O", "O", "O", "O", "O", "O", "O", "O", "O", "O", "Ti", "Ti", "Ti", "Ti", "Ti", "Ti", "Ti", "Ti", "Ti", "Ti", "Ti", "Ba", "Ba", "Ba", "Ba", "Ba", "Ba", "Ba", "Ba", "Ba", "Ba", "Ba", "O", "O", "O", "O", "O", "O", "O", "O", "O", "O", "O", "O", "O", "O", "O", "O", "O", "O", "O", "O", "O", "O", "O", "O", "O", "O", "O", "O", "O", "O", "O", "O", "O", "O", "O", "O", "O", "O", "O", "Ga", "Ga", "Ga", "Ga", "Ga", "Ga", "Ga", "Ga", "Ga", "Ga", "Ga", "Ga", "Ga", "La", "La", "La", "La", "La", "La", "La", "La", "La", "La", "La", "La", "La"], "cell": [[5.524, 0.0, 0.0], [0.0, 5.524, 0.0], [0.0, 0.0, 47.586919]], "positions": [[1.380992, 1.381013, 6e-06], [1.380992, 1.381013, 8.123798], [1.380992, 1.381013, 16.24759], [4.142992, 1.380987, 8.123787], [4.142992, 1.380987, 16.247579], [1.381008, 4.143013, 6e-06], [1.381008, 4.143013, 8.123798], [1.381008, 4.143013, 16.24759], [4.143008, 4.142987, 8.123787], [4.143008, 4.142987, 16.247579], [5e-06, 1.4e-05, 2.030948], [5e-06, 1.4e-05, 10.15474], [5e-06, 1.4e-05, 18.278532], [2.761995, 2.762014, 2.030948], [2.761995, 2.762014, 10.15474], [2.761995, 2.762014, 18.278532], [1.380992, 1.381013, 4.061891], [1.380992, 1.381013, 12.185683], [1.380992, 1.381013, 20.309475], [4.142992, 1.380987, 4.061901], [4.142992, 1.380987, 12.185693], [4.142992, 1.380987, 20.309485], [1.381008, 4.143013, 4.061891], [1.381008, 4.143013, 12.185683], [1.381008, 4.143013, 20.309475], [4.143008, 4.142987, 4.061901], [4.143008, 4.142987, 12.185693], [4.143008, 4.142987, 20.309485], [5.523995, 5.523986, 6.092844], [5.523995, 5.523986, 14.216636], [2.762005, 2.761986, 6.092844], [2.762005, 2.761986, 14.216636], [2.762005, 2.761986, 22.340428], [0.0, 0.0, -0.0], [0.0, 0.0, 8.123792], [0.0, 0.0, 16.247584], [2.762, 2.762, 8.123792], [2.762, 2.762, 16.247584], [0.0, 0.0, 4.061896], [0.0, 0.0, 12.185688], [0.0, 0.0, 20.30948], [2.762, 2.762, 4.061896], [2.762, 2.762, 12.185688], [2.762, 2.762, 20.30948], [2.76201, 2.3e-05, 2.030948], [2.76201, 2.3e-05, 10.15474], [2.76201, 2.3e-05, 18.278532], [5.52399, 2.762023, 2.030948], [5.52399, 2.762023, 10.15474], [5.52399, 2.762023, 18.278532], [2.76199, 5.523977, 6.092844], [2.76199, 5.523977, 14.216636], [1e-05, 2.761977, 6.092844], [1e-05, 2.761977, 14.216636], [1e-05, 2.761977, 22.340428], [1.249102, 1.516124, 23.993657], [1.249102, 1.516124, 31.761808], [1.249102, 1.516124, 39.529959], [4.011102, 1.245876, 24.571275], [4.011102, 1.245876, 32.339426], [4.011102, 1.245876, 40.107577], [4.011102, 1.245876, 0.288809], [1.512898, 4.278124, 23.993657], [1.512898, 4.278124, 31.761808], [1.512898, 4.278124, 39.529959], [4.274898, 4.007876, 24.571275], [4.274898, 4.007876, 32.339426], [4.274898, 4.007876, 40.107577], [4.274898, 4.007876, 0.288809], [0.384251, 0.051706, 26.224504], [0.384251, 0.051706, 33.992655], [0.384251, 0.051706, 41.760806], [2.377749, 2.813706, 26.224504], [2.377749, 2.813706, 33.992655], [2.377749, 2.813706, 41.760806], [1.249102, 1.516124, 28.45535], [1.249102, 1.516124, 36.223501], [1.249102, 1.516124, 43.991652], [4.011102, 1.245876, 27.877733], [4.011102, 1.245876, 35.645884], [4.011102, 1.245876, 43.414035], [1.512898, 4.278124, 28.45535], [1.512898, 4.278124, 36.223501], [1.512898, 4.278124, 43.991652], [4.274898, 4.007876, 27.877733], [4.274898, 4.007876, 35.645884], [4.274898, 4.007876, 43.414035], [5.139749, 5.472294, 22.340428], [5.139749, 5.472294, 30.108579], [5.139749, 5.472294, 37.87673], [5.139749, 5.472294, 45.644881], [3.146251, 2.710294, 30.108579], [3.146251, 2.710294, 37.87673], [3.146251, 2.710294, 45.644881], [0.0, -0.0, 24.282466], [0.0, -0.0, 32.050617], [0.0, -0.0, 39.818768], [2.762, 2.762, 24.282466], [2.762, 2.762, 32.050617], [2.762, 2.762, 39.818768], [2.762, 2.762, 0.0], [0.0, -0.0, 28.166541], [0.0, -0.0, 35.934692], [0.0, -0.0, 43.702843], [2.762, 2.762, 28.166541], [2.762, 2.762, 35.934692], [2.762, 2.762, 43.702843], [2.792411, 5.404429, 26.224504], [2.792411, 5.404429, 33.992655], [2.792411, 5.404429, 41.760806], [5.493589, 2.642429, 26.224504], [5.493589, 2.642429, 33.992655], [5.493589, 2.642429, 41.760806], [2.731589, 0.119571, 22.340428], [2.731589, 0.119571, 30.108579], [2.731589, 0.119571, 37.87673], [2.731589, 0.119571, 45.644881], [0.030411, 2.881571, 30.108579], [0.030411, 2.881571, 37.87673], [0.030411, 2.881571, 45.644881]]}, "structure_after_relaxing_A": {"symbols": ["O", "O", "O", "O", "O", "O", "O", "O", "O", "O", "O", "O", "O", "O", "O", "O", "O", "O", "O", "O", "O", "O", "O", "O", "O", "O", "O", "O", "O", "O", "O", "O", "O", "Ti", "Ti", "Ti", "Ti", "Ti", "Ti", "Ti", "Ti", "Ti", "Ti", "Ti", "Ba", "Ba", "Ba", "Ba", "Ba", "Ba", "Ba", "Ba", "Ba", "Ba", "Ba", "O", "O", "O", "O", "O", "O", "O", "O", "O", "O", "O", "O", "O", "O", "O", "O", "O", "O", "O", "O", "O", "O", "O", "O", "O", "O", "O", "O", "O", "O", "O", "O", "O", "O", "O", "O", "O", "O", "O", "Ga", "Ga", "Ga", "Ga", "Ga", "Ga", "Ga", "Ga", "Ga", "Ga", "Ga", "Ga", "Ga", "La", "La", "La", "La", "La", "La", "La", "La", "La", "La", "La", "La", "La"], "cell": [[5.524, 0.0, 0.0], [0.0, 5.524, 0.0], [0.0, 0.0, 47.586919]], "positions": [[1.396922, 1.369927, -0.204388], [1.380992, 1.381013, 8.123798], [1.377239, 1.377208, 16.243135], [4.142992, 1.380987, 8.123787], [4.144254, 1.377696, 16.260678], [1.363838, 4.146931, -0.211465], [1.381008, 4.143013, 8.123798], [1.377753, 4.140725, 16.242075], [4.143008, 4.142987, 8.123787], [4.144808, 4.139331, 16.260277], [0.056478, 0.009116, 1.994969], [5e-06, 1.4e-05, 10.15474], [0.027032, -0.008528, 18.288923], [2.710769, 2.772745, 2.08134], [2.761995, 2.762014, 10.15474], [2.727217, 2.755864, 18.268328], [1.37261, 1.385624, 4.075194], [1.380992, 1.381013, 12.185683], [1.415871, 1.327687, 20.417962], [4.144855, 1.383622, 4.041774], [4.142992, 1.380987, 12.185693], [4.134486, 1.361079, 20.267274], [1.375879, 4.157413, 4.075713], [1.381008, 4.143013, 12.185683], [1.411228, 4.163877, 20.41974], [4.146346, 4.154967, 4.042261], [4.143008, 4.142987, 12.185693], [4.12579, 4.14518, 20.275997], [5.517227, 5.528819, 6.079137], [5.523995, 5.523986, 14.216636], [2.765854, 2.766094, 6.117934], [2.762005, 2.761986, 14.216636], [2.889037, 2.729778, 22.250882], [-0.045459, 0.022931, 0.046235], [0.0, 0.0, 8.123792], [0.00267, -0.003745, 16.24208], [2.762, 2.762, 8.123792], [2.758131, 2.758503, 16.258483], [0.005797, 0.010356, 4.105238], [0.0, 0.0, 12.185688], [-0.015573, -0.003383, 20.320825], [2.755569, 2.772514, 4.013358], [2.762, 2.762, 12.185688], [2.785187, 2.759645, 20.3402], [2.761199, 0.014789, 2.026537], [2.76201, 2.3e-05, 10.15474], [2.760261, -0.005541, 18.273759], [5.517602, 2.778448, 2.028667], [5.52399, 2.762023, 10.15474], [5.523511, 2.756108, 18.277217], [2.7627, 5.528527, 6.095245], [2.76199, 5.523977, 14.216636], [-0.00225, 2.766769, 6.095474], [1e-05, 2.761977, 14.216636], [0.023746, 2.75242, 22.358252], [1.464872, 1.312729, 24.112443], [1.249102, 1.516124, 31.761808], [1.247352, 1.514786, 39.533682], [4.136956, 1.32593, 24.490286], [4.011102, 1.245876, 32.339426], [4.007948, 1.236232, 40.105971], [4.185104, 1.4142, 0.038182], [1.507679, 4.216352, 24.080879], [1.512898, 4.278124, 31.761808], [1.515905, 4.275817, 39.531586], [4.190597, 4.10421, 24.501717], [4.274898, 4.007876, 32.339426], [4.279304, 3.997686, 40.105273], [4.126773, 4.189277, 0.032245], [0.346126, 0.024836, 26.236729], [0.384251, 0.051706, 33.992655], [0.370084, 0.043836, 41.753755], [2.416729, 2.802075, 26.234544], [2.377749, 2.813706, 33.992655], [2.3962, 2.810472, 41.759434], [1.221227, 1.550588, 28.430218], [1.249102, 1.516124, 36.223501], [1.191385, 1.559273, 43.951292], [3.990904, 1.226003, 27.879058], [4.011102, 1.245876, 35.645884], [3.962366, 1.181359, 43.456678], [1.544427, 4.309184, 28.440662], [1.512898, 4.278124, 36.223501], [1.567387, 4.324417, 43.958517], [4.313162, 3.974939, 27.888225], [4.274898, 4.007876, 35.645884], [4.32901, 3.948619, 43.462774], [5.302386, 5.51305, 22.2667], [5.144775, 5.47417, 30.107236], [5.139749, 5.472294, 37.87673], [5.250875, 5.500722, 45.633958], [3.142159, 2.707417, 30.108345], [3.146251, 2.710294, 37.87673], [3.060903, 2.718165, 45.620746], [0.043613, -0.027089, 24.289974], [0.0, 0.0, 32.050617], [-0.00218, -0.006494, 39.814327], [2.765219, 2.740174, 24.295782], [2.762, 2.762, 32.050617], [2.765479, 2.755866, 39.815341], [2.770273, 2.784022, 0.005269], [-0.00538, 0.004141, 28.165707], [0.0, 0.0, 35.934692], [0.018082, -0.015923, 43.690254], [2.773669, 2.771001, 28.166379], [2.762, 2.762, 35.934692], [2.746141, 2.746314, 43.700035], [2.777756, 5.442378, 26.183542], [2.792411, 5.404429, 33.992655], [2.791668, 5.38395, 41.762007], [5.512292, 2.668397, 26.222535], [5.493589, 2.642429, 33.992655], [5.496978, 2.622155, 41.762761], [2.769728, 0.005508, 22.378723], [2.731476, 0.12944, 30.102067], [2.731589, 0.119571, 37.87673], [2.765275, 0.069349, 45.656826], [0.032535, 2.889997, 30.104748], [0.030411, 2.881571, 37.87673], [-0.005792, 2.826839, 45.657828]]}}, "run_times": ["r²SCAN relaxation of a strained layer in the DFT code, 4 runs (20 atoms): 35 to 95 s each on 16 vCPUs (AMD EPYC, Intel Xeon).", "r²SCAN bands and permittivity of a strained layer in the DFT code, 2 runs (20 atoms): 29 to 72 s each on 16 vCPUs (AMD EPYC).", "r²SCAN, HSE06, dielectric-dependent hybrid and spin–orbit levels of a strained layer in the DFT code, 2 runs (20 atoms): 61 to 107 s each on 16 vCPUs (AMD EPYC).", "r²SCAN relaxation of the superlattice (120 atoms): 205 s on 16 vCPUs (AMD EPYC)."]}